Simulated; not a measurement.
{"series": "Wet etching by water, with 3 further water molecules: Si(OH)–SiH₃, with SiH₃ or GeH₃ on the centre", "what_changes": "the number of GeH₃ groups on the centre", "about": "These values are gathered from the members' own records, and the series may have further members that aren't given here. A pair of members is compared in the methods that have both. The methods disagree on it if two put it in opposite orders, each by more than any stated margin, and it's otherwise too close to tell if one is within that margin. Signs are counted likewise. A percentage is null where the mean size is within the margin. Agreement between methods doesn't show that they're right.", "quantities": [{"quantity": "the free-energy barrier at 25 °C, in kJ/mol, as the largest rise from the separate reactants, their complex or an intermediate", "methods_and_checks": ["Each cluster is a free molecule, whose name gives the bond that breaks after a dash, or as atoms 1 and 2 of its SMILES, and one step's rate isn't a film's etch rate. The functionals' values are def2-TZVPD single points by PySCF 2.15.1, in SMD water unless another continuum is named, on B3LYP-D4's structures, which a learned potential proposed, and with B3LYP-D4's vibrations. Any CCSD(T) is Psi4 1.11's DLPNO, with MP2's correction to the basis limit and ωB97M-V's solvation. The separate reactants are the cluster alone, and the etchant with its waters, each at 1 mol/L but for water, which is pure. Every method's barrier is along the path whose top is the lowest found by ωB97M-V, though it may start from a minimum beside that path, and every method's highest free energy is on that same path, which needn't be the lowest by the other methods. These calculations missed their check against measurements. ωB97M-V's barriers are 13 kJ/mol (17%) off on average for molecules in water, and order 49 of 53 clearly different pairs rightly, but its differences are about as far off as the measured ones are large. Against films' etch rates it's 27 kJ/mol (30%) off for Si, Ge and their compounds, and 44 (54%) too low for metals' oxides. It orders only 24 of 35 clear pairs of films rightly, and wrongly makes nitride faster than silica in dilute HF, and Ge slower than Si in H₂O₂."], "members": [{"member": "Si(SiH₃)₂(OH)–SiH₃", "note": "Associative.", "ωB97M-V": 105.1, "PBE0-D3(BJ)": 104.5, "r²SCAN-D4": 101.2, "LC-ωPBE-D3(BJ)": 119.3, "CCSD(T)": 119.2, "ωB97M-V in C-PCM": 115.5}, {"member": "Si(GeH₃)(SiH₃)(OH)–SiH₃", "note": "Direct.", "ωB97M-V": 108.0, "PBE0-D3(BJ)": 109.4, "r²SCAN-D4": 107.3, "LC-ωPBE-D3(BJ)": 122.9, "ωB97M-V in C-PCM": 120.9}, {"member": "Si(GeH₃)₂(OH)–SiH₃", "note": "Direct.", "ωB97M-V": 104.8, "PBE0-D3(BJ)": 104.7, "r²SCAN-D4": 102.7, "LC-ωPBE-D3(BJ)": 119.4, "ωB97M-V in C-PCM": 116.2}], "agreement": {"margin": 4.0, "all methods": {"on_each_member's_sign": {"agree": 3, "disagree": 0}, "on_each_pair's_order": {"agree": 0, "disagree": 0, "too_close_to_tell": 3}}, "PBE0-D3(BJ) against ωB97M-V": {"on_each_member's_sign": {"agree": 3, "disagree": 0}, "on_each_pair's_order": {"agree": 0, "disagree": 0, "too_close_to_tell": 3}, "mean_difference": 0.233, "mean_absolute_difference_as_percent_of_the_mean_size": 0.7, "mean_absolute_difference_in_changes_between_members_as_percent_of_their_mean_size": null}, "r²SCAN-D4 against ωB97M-V": {"on_each_member's_sign": {"agree": 3, "disagree": 0}, "on_each_pair's_order": {"agree": 0, "disagree": 0, "too_close_to_tell": 3}, "mean_difference": -2.23, "mean_absolute_difference_as_percent_of_the_mean_size": 2.1, "mean_absolute_difference_in_changes_between_members_as_percent_of_their_mean_size": null}, "LC-ωPBE-D3(BJ) against ωB97M-V": {"on_each_member's_sign": {"agree": 3, "disagree": 0}, "on_each_pair's_order": {"agree": 0, "disagree": 0, "too_close_to_tell": 3}, "mean_difference": 14.6, "mean_absolute_difference_as_percent_of_the_mean_size": 13.7, "mean_absolute_difference_in_changes_between_members_as_percent_of_their_mean_size": null}, "ωB97M-V in C-PCM against ωB97M-V": {"on_each_member's_sign": {"agree": 3, "disagree": 0}, "on_each_pair's_order": {"agree": 0, "disagree": 0, "too_close_to_tell": 3}, "mean_difference": 11.6, "mean_absolute_difference_as_percent_of_the_mean_size": 10.9, "mean_absolute_difference_in_changes_between_members_as_percent_of_their_mean_size": null}}}, {"quantity": "the path's highest free energy above the separate reactants at 25 °C, in kJ/mol", "methods_and_checks": ["Each cluster is a free molecule, whose name gives the bond that breaks after a dash, or as atoms 1 and 2 of its SMILES, and one step's rate isn't a film's etch rate. The functionals' values are def2-TZVPD single points by PySCF 2.15.1, in SMD water unless another continuum is named, on B3LYP-D4's structures, which a learned potential proposed, and with B3LYP-D4's vibrations. Any CCSD(T) is Psi4 1.11's DLPNO, with MP2's correction to the basis limit and ωB97M-V's solvation. The separate reactants are the cluster alone, and the etchant with its waters, each at 1 mol/L but for water, which is pure. Every method's barrier is along the path whose top is the lowest found by ωB97M-V, though it may start from a minimum beside that path, and every method's highest free energy is on that same path, which needn't be the lowest by the other methods. These calculations missed their check against measurements. ωB97M-V's barriers are 13 kJ/mol (17%) off on average for molecules in water, and order 49 of 53 clearly different pairs rightly, but its differences are about as far off as the measured ones are large. Against films' etch rates it's 27 kJ/mol (30%) off for Si, Ge and their compounds, and 44 (54%) too low for metals' oxides. It orders only 24 of 35 clear pairs of films rightly, and wrongly makes nitride faster than silica in dilute HF, and Ge slower than Si in H₂O₂."], "members": [{"member": "Si(SiH₃)₂(OH)–SiH₃", "ωB97M-V": 105.1, "PBE0-D3(BJ)": 104.5, "r²SCAN-D4": 101.2, "LC-ωPBE-D3(BJ)": 119.3, "CCSD(T)": 119.2, "ωB97M-V in C-PCM": 115.5}, {"member": "Si(GeH₃)(SiH₃)(OH)–SiH₃", "ωB97M-V": 108.0, "PBE0-D3(BJ)": 109.4, "r²SCAN-D4": 107.3, "LC-ωPBE-D3(BJ)": 122.9, "ωB97M-V in C-PCM": 120.9}, {"member": "Si(GeH₃)₂(OH)–SiH₃", "ωB97M-V": 104.8, "PBE0-D3(BJ)": 104.7, "r²SCAN-D4": 102.7, "LC-ωPBE-D3(BJ)": 119.4, "ωB97M-V in C-PCM": 116.2}], "agreement": {"margin": 4.0, "all methods": {"on_each_member's_sign": {"agree": 3, "disagree": 0}, "on_each_pair's_order": {"agree": 0, "disagree": 0, "too_close_to_tell": 3}}, "PBE0-D3(BJ) against ωB97M-V": {"on_each_member's_sign": {"agree": 3, "disagree": 0}, "on_each_pair's_order": {"agree": 0, "disagree": 0, "too_close_to_tell": 3}, "mean_difference": 0.233, "mean_absolute_difference_as_percent_of_the_mean_size": 0.7, "mean_absolute_difference_in_changes_between_members_as_percent_of_their_mean_size": null}, "r²SCAN-D4 against ωB97M-V": {"on_each_member's_sign": {"agree": 3, "disagree": 0}, "on_each_pair's_order": {"agree": 0, "disagree": 0, "too_close_to_tell": 3}, "mean_difference": -2.23, "mean_absolute_difference_as_percent_of_the_mean_size": 2.1, "mean_absolute_difference_in_changes_between_members_as_percent_of_their_mean_size": null}, "LC-ωPBE-D3(BJ) against ωB97M-V": {"on_each_member's_sign": {"agree": 3, "disagree": 0}, "on_each_pair's_order": {"agree": 0, "disagree": 0, "too_close_to_tell": 3}, "mean_difference": 14.6, "mean_absolute_difference_as_percent_of_the_mean_size": 13.7, "mean_absolute_difference_in_changes_between_members_as_percent_of_their_mean_size": null}, "ωB97M-V in C-PCM against ωB97M-V": {"on_each_member's_sign": {"agree": 3, "disagree": 0}, "on_each_pair's_order": {"agree": 0, "disagree": 0, "too_close_to_tell": 3}, "mean_difference": 11.6, "mean_absolute_difference_as_percent_of_the_mean_size": 10.9, "mean_absolute_difference_in_changes_between_members_as_percent_of_their_mean_size": null}}}, {"quantity": "the free energy of the whole reaction with the neutral reagent, between separate molecules with no explicit water at 25 °C, in kJ/mol", "methods_and_checks": ["Each cluster is a free molecule, whose name gives the bond that breaks after a dash, or as atoms 1 and 2 of its SMILES, and one step's rate isn't a film's etch rate. The functionals' values are def2-TZVPD single points by PySCF 2.15.1, in SMD water unless another continuum is named, on B3LYP-D4's structures, which a learned potential proposed, and with B3LYP-D4's vibrations. Any CCSD(T) is Psi4 1.11's DLPNO, with MP2's correction to the basis limit and ωB97M-V's solvation. The separate reactants are the cluster alone, and the etchant with its waters, each at 1 mol/L but for water, which is pure.", "Against eight measured equilibria, ωB97M-V's net reactions are 28 kJ/mol (109%) too favourable for the four in which HF replaces a borate's OH, and 6 (47%) off on average for the rest."], "members": [{"member": "Si(SiH₃)₂(OH)–SiH₃", "ωB97M-V": -99.7, "PBE0-D3(BJ)": -76.8, "r²SCAN-D4": -91.1, "LC-ωPBE-D3(BJ)": -84.8, "CCSD(T)": -93.1, "ωB97M-V in C-PCM": -104.0}, {"member": "Si(GeH₃)(SiH₃)(OH)–SiH₃", "ωB97M-V": -101.6, "PBE0-D3(BJ)": -78.7, "r²SCAN-D4": -93.1, "LC-ωPBE-D3(BJ)": -86.8, "CCSD(T)": -95.2, "ωB97M-V in C-PCM": -105.8}, {"member": "Si(GeH₃)₂(OH)–SiH₃", "ωB97M-V": -102.3, "PBE0-D3(BJ)": -79.2, "r²SCAN-D4": -93.8, "LC-ωPBE-D3(BJ)": -87.5, "CCSD(T)": -95.0, "ωB97M-V in C-PCM": -106.6}], "agreement": {"margin": 4.0, "all methods": {"on_each_member's_sign": {"agree": 3, "disagree": 0}, "on_each_pair's_order": {"agree": 0, "disagree": 0, "too_close_to_tell": 3}}, "PBE0-D3(BJ) against ωB97M-V": {"on_each_member's_sign": {"agree": 3, "disagree": 0}, "on_each_pair's_order": {"agree": 0, "disagree": 0, "too_close_to_tell": 3}, "mean_difference": 23.0, "mean_absolute_difference_as_percent_of_the_mean_size": 22.7, "mean_absolute_difference_in_changes_between_members_as_percent_of_their_mean_size": null}, "r²SCAN-D4 against ωB97M-V": {"on_each_member's_sign": {"agree": 3, "disagree": 0}, "on_each_pair's_order": {"agree": 0, "disagree": 0, "too_close_to_tell": 3}, "mean_difference": 8.53, "mean_absolute_difference_as_percent_of_the_mean_size": 8.4, "mean_absolute_difference_in_changes_between_members_as_percent_of_their_mean_size": null}, "LC-ωPBE-D3(BJ) against ωB97M-V": {"on_each_member's_sign": {"agree": 3, "disagree": 0}, "on_each_pair's_order": {"agree": 0, "disagree": 0, "too_close_to_tell": 3}, "mean_difference": 14.8, "mean_absolute_difference_as_percent_of_the_mean_size": 14.7, "mean_absolute_difference_in_changes_between_members_as_percent_of_their_mean_size": null}, "CCSD(T) against ωB97M-V": {"on_each_member's_sign": {"agree": 3, "disagree": 0}, "on_each_pair's_order": {"agree": 0, "disagree": 0, "too_close_to_tell": 3}, "mean_difference": 6.77, "mean_absolute_difference_as_percent_of_the_mean_size": 6.7, "mean_absolute_difference_in_changes_between_members_as_percent_of_their_mean_size": null}, "ωB97M-V in C-PCM against ωB97M-V": {"on_each_member's_sign": {"agree": 3, "disagree": 0}, "on_each_pair's_order": {"agree": 0, "disagree": 0, "too_close_to_tell": 3}, "mean_difference": -4.27, "mean_absolute_difference_as_percent_of_the_mean_size": 4.2, "mean_absolute_difference_in_changes_between_members_as_percent_of_their_mean_size": null}}}]}